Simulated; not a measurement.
{"formula": "AgSb(PO4)2", "space_group": "P-3", "property": "spin–orbit splittings at the band edges", "method": {"name": "r²SCAN with spin–orbit coupling", "program": "dft", "known_error": "In our tests on 11 semiconductors with no atom heavier than tellurium, r²SCAN's split-off energies were typically 5% under the measured ones (in Carrier and Wei, arXiv:cond-mat/0403409), while its gaps are usually too narrow, and its spin splittings have had only one test against measurement (Sakano et al., arXiv:1205.3005)."}, "notes": ["The bands, and so the gap, were made self-consistent with spin–orbit coupling, with no atom moved.", "The crystal has an inversion, which with time reversal keeps every level twofold, so no band's spins are split.", "The remaining notes are on the crystal's structure and ground state.", "r²SCAN puts Cu's and Ag's filled d levels too high, so such a compound's gap is typically 0.8 to 1.5 eV too narrow, and can close.", "With spin–orbit coupling a gap in r²SCAN is usually too narrow, so it needn't be nearer the real one than the gap without."], "structure": {"cell": {"a": 4.737, "c": 7.79}, "sites": [["Ag", "1a", 0, 0, 0], ["Sb", "1b", 0, 0, 0.5], ["P", "2d", "1/3", "2/3", 0.2721], ["O", "2d", "1/3", "2/3", 0.0821], ["O", "6g", 0.0422, 0.3488, 0.348]], "relaxed_in": "r²SCAN", "starting_structure": "a calculated one from the Alexandria database"}, "values": {"r²SCAN_gap_without_the_coupling_eV": 2.81, "r²SCAN_gap_with_the_coupling_eV": 2.67, "valence_top_at": "Γ", "conduction_bottom_at": "Γ", "valence_spin_splitting_meV": 0, "valence_spin_splitting_coefficient_α_eV_Å": 0, "conduction_spin_splitting_meV": 0, "conduction_spin_splitting_coefficient_α_eV_Å": 0}, "ground_state": {"method": "r²SCAN", "program": "dft", "energy_above_hull_meV_per_atom": 28, "magnetic_order": "none"}, "notes_on_the_results": {"notes": ["Without the coupling, neither edge is a threefold level that lies clear of the other bands, so no split-off energy is given."]}, "run_times": {"this_property": ["r²SCAN+SOC single point with band energies (12 atoms, 75 k-points, with a search for the band edges over many further k-points): 8 s on 16 vCPUs (AMD EPYC)."]}}